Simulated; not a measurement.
{"formula": "GeO2", "space_group": "C2", "property": "orbital make-up of the electronic states", "method": {"name": "r²SCAN, with Löwdin's projections of the states", "program": "our DFT code", "known_error": "In our tests on 61 crystals, our DFT code and VASP agreed within 0.05 eV on a centre and 1 point on a share nine times in ten, but another choice of orbitals often changes a share by 10 to 60% of itself, and typically moves a centre by 0.1 eV, or by 0.3 for an early metal's d and 0.7 for a metal's p."}, "notes": ["Our DFT code projects the states on free atoms' orbitals, made orthogonal by Löwdin's method, and our own script averages over energy, so counts and shares are approximate.", "A shell's centre is the mean energy of the middle 80% of its filled states, over all its element's atoms, and its marks are the means around their 10% and 90% points. Its count includes its share of the bonds, so a formally empty shell has one too.", "What a shell has below the lowest energy that is counted, as in the 2s bands of N, O and F, is left out, so its count can be short.", "Energies are from the valence-band top, and states are counted down to −12 eV, or −17 for Ge 4s. A shell may have gaps between its marks, so its centre is a mean and needn't be a level. Weight in a distant band can pull a mark far out, and the centre too.", "The shares of the highest filled and the lowest empty state are means over any states that are degenerate with them. Those within 0.3 eV can differ, since a flatter band nearby can outweigh that state.", "The rest of the states lies in shells that aren't named, such as most elements' outer s, or in no orbital, as between the atoms.", "The remaining notes are on the crystal's structure and ground state.", "The gap in r²SCAN is typically 20 to 30% too narrow, by our tests."], "values": {"filled_shells": {"Ge 4s": {"electrons_per_atom": 0.5, "centre_eV": -7.13, "lower_mark_eV": -8.4, "upper_mark_eV": -4.3}, "Ge 4p": {"electrons_per_atom": 0.9, "centre_eV": -3.63, "lower_mark_eV": -5.9, "upper_mark_eV": -1.4}, "O 2p": {"electrons_per_atom": 5.0, "centre_eV": -1.82, "lower_mark_eV": -5.7, "upper_mark_eV": -0.2}}, "shares_within_0.3_eV_of_the_valence_band_top_percent": {"O 2p": 98, "Ge 4p": 1, "the rest": 2}, "shares_within_0.3_eV_of_the_conduction_band_bottom_percent": {"Ge 4s": 56, "O 2p": 19, "Ge 4p": 3, "the rest": 22}, "shares_of_the_highest_filled_state_percent": {"O 2p": 98, "the rest": 1}, "shares_of_the_lowest_empty_state_percent": {"Ge 4s": 59, "O 2p": 19, "the rest": 23}}, "structure": {"cell": {"a": 5.175, "b": 8.785, "c": 8.563, "beta": 93.3}, "sites": [["Ge", "4c", 0.042, 0, 0.1875], ["Ge", "4c", 0.0474, 0.6654, 0.3148], ["O", "2a", 0, 0.0759, 0], ["O", "2b", 0, 0.7378, 0.5], ["O", "4c", 0.0485, 0.809, 0.8172], ["O", "4c", 0.1283, 0.1138, 0.6871], ["O", "4c", 0.1356, 0.505, 0.7393]], "relaxed_in": "r²SCAN", "starting_structure": "a calculated one from the Alexandria database"}, "ground_state": {"method": "r²SCAN", "program": "our DFT code", "energy_above_hull_meV_per_atom": 82, "magnetic_order": "none"}, "notes_on_the_results": {"notes": ["The remaining notes are on the crystal's structure and ground state.", "The crystal lies 82 meV per atom above another structure of this formula, one from the Materials Project in space group P4_2/mnm."]}, "run_times": {"this_property": ["Our DFT code, r²SCAN single point with density of states (12 atoms, 108 k-points, 1,183-point k-mesh for the density of states): 42 s on 16 vCPUs (AMD EPYC)."]}}